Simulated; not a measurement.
{"formula": "Y3Mg3RhCuAu", "space_group": "P-6", "property": "Mössbauer parameters", "of": {"nucleus": "197Au"}, "method": {"name": "r²SCAN", "program": "dft", "known_error": "Those of linear gold(I) were 11 to 38% too small, and those of square-planar gold(III) up to 1.9 mm/s off, most of all where the measured one is near zero."}, "notes": ["Spin–orbit coupling is left out, which can move the gradients at and beside Au. In our tests it moved some heavy elements' by next to nothing, and Bi's in Bi₂Se₃ by over half.", "The line was fitted to shifts from −1.47 to +2.45 mm/s, so one outside that range may be further off."], "values": {"sites": {"Au": {"isomer_shift_mm_per_s": null, "quadrupole_splitting_mm_per_s": 1.86, "Vzz_1e21_V_per_m2": 17.5, "asymmetry": 0, "Vzz_axis": "along c"}}}, "structure": {"cell": {"a": 7.541, "c": 3.931}, "sites": [["Y", "3j", 0.3159, 0.0721, 0], ["Mg", "3k", 0.0901, 0.6648, 0.5], ["Rh", "1b", 0, 0, 0.5], ["Cu", "1c", "1/3", "2/3", 0], ["Au", "1f", "2/3", "1/3", 0.5]], "relaxed_in": "r²SCAN", "starting_structure": "a calculated one from the Open Quantum Materials Database"}, "ground_state": {"method": "r²SCAN", "program": "dft", "energy_above_hull_meV_per_atom": 0, "magnetic_order": "none"}, "notes_on_the_results": {"notes": ["The parameters are for atoms at rest. Velocities are for the γ ray of 77.3 keV. The splitting has the sign of eQVzz, for the ground level's tabulated quadrupole moment Q of +547 mb (Stone, IAEA, INDC(NDS)-0833, 2021).", "At Au the isomer shift comes out as +6.63 mm/s.", "By Löwdin's projections in the DFT code, Au's d orbitals hold 9.65 electrons, and dxy + dx²−y² − (dxz + dyz)/2 − dz² is 0.00, with z along the axis of Vzz. These counts move charge from anions to cations, so they compare only between sites with like neighbours, and to about 0.03 electron. A positive imbalance makes Vzz more positive, but uneven p orbitals, which aren't counted, often outweigh it.", "The isomer shift is against a source in Pt, from the density at the nucleus by a straight line that is fitted to the measured shifts of 12 sites. It misses those by nearly a fifth of their range, so the shift isn't given as a value."]}, "run_times": {"this_property": ["r²SCAN single point with electric field gradients (9 atoms, 2,541 k-points): 4.0 min on 4 vCPUs (Intel Xeon).", "r²SCAN single point with electric field gradients on a coarser k-mesh as a check (9 atoms, 1,200 k-points): 98 s on 4 vCPUs (Intel Xeon).", "r²SCAN single point (9 atoms, 588 k-points): 37 s on 4 vCPUs (AMD EPYC).", "Together these used 25 vCPU-minutes."]}}